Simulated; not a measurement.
{"formula": "ZnScCrS4", "space_group": "Imma", "property": "surface energy and band edges", "of": {"face": "(1 1 0)", "termination": "half a plane of Zn, with S at 1.17 Å beneath it as cut"}, "method": {"name": "r²SCAN on a slab, with HSE06 for the band edges that are marked so", "program": "dft", "known_error": "Magnets with a gap are untested, and on ten faces of other crystals ionisation energies were on average 0.8 eV too low in r²SCAN and 0.4 eV off in HSE06, and up to 1.7 and 1.1 too low."}, "notes": ["The slab was started in the crystal's magnetic order, and no other was tried at the face.", "The band edges are the crystal's own, and leave out the face's states in the gap.", "The moments are sizes, for each element's outermost atoms, however deep those lie. Each is within a sphere whose radius is about 0.4 of its atom's shortest bond, so a change in that bond at the face changes the value by that alone.", "The cut leaves half of one plane on each side, and a face that ends in a whole plane can have very different values.", "The slab's atoms weren't shaken in DFT, so any distortion that orders the orbitals at the face may have been missed. In our tests with a U on six faces whose ions have a choice of orbitals, shaking lowered two surface energies, by 12 and 23%.", "The slab is bare and stoichiometric. A learned potential (PET-OMat) chose its cut and starting positions, from which r²SCAN relaxed it, with its middle held. A reconstruction may have been missed.", "The remaining notes are on the crystal's structure and ground state.", "r²SCAN can choose the wrong magnetic order, or give one to a crystal that really has none."], "caution": "Some of these results are doubtful; see the notes after them.", "values": {"surface_energy_J_per_m2": 0.68, "ionisation_energy_eV": 5.99, "electron_affinity_eV": 4.62, "ionisation_energy_hse06_eV": 6.33, "electron_affinity_hse06_eV": 4.3, "gap_at_face_eV": 1.15, "filled_surface_states_above_valence_top_eV": 0.22, "tensile_surface_stress_averaged_over_directions_N_per_m": 0.4, "outer_atoms_move_out_from_slab_middle_A": {"Zn": -1.43}, "moment_within_spheres_of_topmost_atoms_μB": {"Cr": 2.67}, "their_moment_within_spheres_in_the_crystal_μB": {"Cr": 2.76}}, "structure": {"cell": {"a": 7.238, "b": 7.263, "c": 10.244}, "sites": [["Zn", "4e", 0, 0.25, 0.6281], ["Sc", "4c", 0.25, 0.25, 0.25], ["Cr", "4a", 0, 0, 0], ["S", "8h", 0, 0.0058, 0.237], ["S", "8i", 0.2279, 0.25, 0.9999]], "relaxed_in": "r²SCAN", "starting_structure": "a calculated one from the Alexandria database", "slab": {"atoms": 84, "thickness_A": 15.4, "surface_cell": {"a": 10.24, "b": 10.25, "gamma": 90.0}}}, "ground_state": {"method": "r²SCAN", "program": "dft", "energy_above_hull_meV_per_atom": 30, "magnetic_order": "antiferromagnetic"}, "notes_on_the_results": {"notes": ["Relaxing forms new Zn–S bonds of 2.46 Å in place of severed ones.", "It moves Zn atoms by up to 1.7 Å, so the values are of a face that has rearranged, and may no longer end as it was cut.", "The cut breaks 3.8 Cr–S (2.45 Å), 3.8 Sc–S (2.54 Å) and 3.8 Zn–S (2.32 to 2.37 Å) bonds per nm², for the two new faces together.", "The remaining notes are on the crystal's structure and ground state.", "Without a U, the gap in r²SCAN of a compound with moments on an open d shell can be several times too narrow."]}, "run_times": {"this_property": ["The learned potential PET-OMat, first guess at the structure, which DFT may not use (28 atoms): 11 s on 4 vCPUs (Intel Xeon).", "The learned potential PET-OMat, screening and relaxations of candidate slabs, 4 runs: from 62 s (at most 96 atoms, 1 face) to 4.0 min (at most 200 atoms, 5 faces) on 16 vCPUs (AMD EPYC), summing to 8.8 min.", "r²SCAN relaxation in a fixed cell, 8 runs (spin-polarised, cell with vacuum): from 52 s (56 atoms, 4 k-points, 7 steps) to 7.8 min (84 atoms, 25 k-points, 4 steps) on 16 vCPUs, summing to 23 min.", "r²SCAN single point, 17 runs (spin-polarised): from 9 s (28 atoms, 3×3×3 k-mesh) to 20 min (84 atoms, 64 k-points, cell with vacuum) on 16 vCPUs, summing to 57 min.", "r²SCAN single point (28 atoms, 20 k-points, spin-polarised): 68 s on 4 vCPUs (Intel Xeon).", "r²SCAN single point with band energies (84 atoms, 4 k-points, bands at 14 k-points, spin-polarised, cell with vacuum): 6.9 min on 16 vCPUs (Intel Xeon).", "r²SCAN single point with band energies (28 atoms, 18 k-points, bands at 1 k-point, spin-polarised): 26 s on 4 vCPUs (Intel Xeon).", "HSE06 single point with band energies (28 atoms, 18 k-points, bands at 2 k-points, spin-polarised): 45 s on 16 vCPUs (AMD EPYC).", "HSE06 single point, 3 runs (56 atoms, spin-polarised, cell with vacuum): from 5.8 min (6 k-points) to 8.1 min (9 k-points) on 16 vCPUs, summing to 20 min.", "Together these used 31 vCPU-hours.", "These runs were for 5 cuts of its faces together."]}}